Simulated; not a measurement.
{"series": "A molecule breaks one of a surface atom's bonds (the proton's relay: none; the surface: α-cristobalite SiO₂(101) with 4.9 single silanols per nm²; the site: 1; the bond: to OH; the atom's end groups: (OH); the atom's bonds to the solid: 3)", "what_changes": "the etchant", "about": "These values are gathered from the members' own records, and the series may have further members that aren't given here. A pair of members is compared in the methods that have both. The methods disagree on it if two put it in opposite orders, each by more than any stated margin, and it's otherwise too close to tell if one is within that margin. Signs are counted likewise. A percentage is null where the mean size is within the margin. Agreement between methods doesn't show that they're right.", "quantities": [{"quantity": "the barrier from the lowest earlier minimum on the surface to the saddle, in eV", "methods_and_checks": ["Plane-wave PAW DFT on slabs in the DFT code, with no zero-point terms. A learned potential proposed the structures, r²SCAN+rVV10 converged them, and any other method is a single point on those. Where 17 saddles from the same search were set against experiments, mostly for small molecules on silicon and metals, r²SCAN+rVV10's energy from the gas was off by 0.38 eV on average (70% of their mean size), and too low in 16. Against seven measured activation energies of eliminations from silanes, halodisilanes and germanes in the gas, r²SCAN+rVV10 with zero-point terms was off by 0.18 eV on average (8%), and missed our mark on the changes between like reactions (0.28 eV off, or about 100% of their mean size). On those molecules ωB97M-V (7%) and CCSD(T) (5%) met our marks. The highest step of one atom's removal didn't predict the measured activation energies of eight whole etches of Si and SiO₂, and missed our mark. Three of those, all by halogens or their atoms, had a stage for which no path to a stable product was found, and the other five were off by 0.8 eV on average (about 80%). RPBE has no dispersion term, so can put a state that dispersion binds, as it does a large adsorbed molecule, far too high. The methods' agreement is therefore also counted without it. A value “on a cluster” is a hybrid's on the slab, corrected to the named method on a cluster that is cut from it, and so isn't independent of that hybrid's."], "members": [{"member": "COF₂", "r²SCAN+rVV10": 1.14, "CCSD(T) on a cluster": 1.42, "HSE06-D3(BJ)": 1.27, "rev-vdW-DF2": 1.07, "RPBE": 1.44, "ωB97M-V": 1.28}, {"member": "FNO", "note": "Its own record lists a doubt.", "r²SCAN+rVV10": 0.64, "CCSD(T) on a cluster": 0.84, "HSE06-D3(BJ)": 0.78, "rev-vdW-DF2": 0.64, "RPBE": 0.83, "ωB97M-V": 0.75}, {"member": "HBr", "r²SCAN+rVV10": 1.01, "CCSD(T) on a cluster": 1.07, "HSE06-D3(BJ)": 1.0, "rev-vdW-DF2": 1.03, "RPBE": 1.16, "ωB97M-V": 0.95}, {"member": "HCl", "r²SCAN+rVV10": 0.99, "CCSD(T) on a cluster": 1.0, "HSE06-D3(BJ)": 0.99, "rev-vdW-DF2": 1.07, "RPBE": 1.28, "ωB97M-V": 0.9}, {"member": "HF", "r²SCAN+rVV10": 1.22, "CCSD(T) on a cluster": 1.37, "HSE06-D3(BJ)": 1.3, "rev-vdW-DF2": 1.18, "RPBE": 1.3, "ωB97M-V": 1.26}, {"member": "HI", "r²SCAN+rVV10": 1.0, "CCSD(T) on a cluster": 1.16, "HSE06-D3(BJ)": 0.96, "rev-vdW-DF2": 1.01, "RPBE": 1.17, "ωB97M-V": 1.01}, {"member": "SF₄", "r²SCAN+rVV10": 0.89, "CCSD(T) on a cluster": 1.14, "HSE06-D3(BJ)": 1.04, "rev-vdW-DF2": 0.78, "RPBE": 1.08, "ωB97M-V": 1.02}], "agreement": {"margin": 0.03, "all methods but CCSD(T) on a cluster and RPBE": {"on_each_member's_sign": {"agree": 7, "disagree": 0}, "on_each_pair's_order": {"agree": 13, "disagree": 6, "too_close_to_tell": 2}}, "all methods": {"on_each_member's_sign": {"agree": 7, "disagree": 0}, "on_each_pair's_order": {"agree": 12, "disagree": 7, "too_close_to_tell": 2}}, "HSE06-D3(BJ) against r²SCAN+rVV10": {"on_each_member's_sign": {"agree": 7, "disagree": 0}, "on_each_pair's_order": {"agree": 14, "disagree": 3, "too_close_to_tell": 4}, "mean_difference": 0.0643, "mean_absolute_difference_as_percent_of_the_mean_size": 8.0, "mean_absolute_difference_in_changes_between_members_as_percent_of_their_mean_size": 44.2}, "rev-vdW-DF2 against r²SCAN+rVV10": {"on_each_member's_sign": {"agree": 7, "disagree": 0}, "on_each_pair's_order": {"agree": 17, "disagree": 0, "too_close_to_tell": 4}, "mean_difference": -0.0157, "mean_absolute_difference_as_percent_of_the_mean_size": 4.8, "mean_absolute_difference_in_changes_between_members_as_percent_of_their_mean_size": 35.4}, "ωB97M-V against r²SCAN+rVV10": {"on_each_member's_sign": {"agree": 7, "disagree": 0}, "on_each_pair's_order": {"agree": 14, "disagree": 2, "too_close_to_tell": 5}, "mean_difference": 0.04, "mean_absolute_difference_as_percent_of_the_mean_size": 8.4, "mean_absolute_difference_in_changes_between_members_as_percent_of_their_mean_size": 51.8}, "CCSD(T) on a cluster against r²SCAN+rVV10": {"on_each_member's_sign": {"agree": 7, "disagree": 0}, "on_each_pair's_order": {"agree": 14, "disagree": 3, "too_close_to_tell": 4}, "mean_difference": 0.159, "mean_absolute_difference_as_percent_of_the_mean_size": 16.1, "mean_absolute_difference_in_changes_between_members_as_percent_of_their_mean_size": 54.9}, "RPBE against r²SCAN+rVV10": {"on_each_member's_sign": {"agree": 7, "disagree": 0}, "on_each_pair's_order": {"agree": 16, "disagree": 1, "too_close_to_tell": 4}, "mean_difference": 0.196, "mean_absolute_difference_as_percent_of_the_mean_size": 19.9, "mean_absolute_difference_in_changes_between_members_as_percent_of_their_mean_size": 42.5}}}, {"quantity": "the largest rise on the whole way from the reactants to the products, any desorption included, in eV", "methods_and_checks": ["Plane-wave PAW DFT on slabs in the DFT code, with no zero-point terms. A learned potential proposed the structures, r²SCAN+rVV10 converged them, and any other method is a single point on those. Where 17 saddles from the same search were set against experiments, mostly for small molecules on silicon and metals, r²SCAN+rVV10's energy from the gas was off by 0.38 eV on average (70% of their mean size), and too low in 16. Against seven measured activation energies of eliminations from silanes, halodisilanes and germanes in the gas, r²SCAN+rVV10 with zero-point terms was off by 0.18 eV on average (8%), and missed our mark on the changes between like reactions (0.28 eV off, or about 100% of their mean size). On those molecules ωB97M-V (7%) and CCSD(T) (5%) met our marks. The highest step of one atom's removal didn't predict the measured activation energies of eight whole etches of Si and SiO₂, and missed our mark. Three of those, all by halogens or their atoms, had a stage for which no path to a stable product was found, and the other five were off by 0.8 eV on average (about 80%). RPBE has no dispersion term, so can put a state that dispersion binds, as it does a large adsorbed molecule, far too high. The methods' agreement is therefore also counted without it. A value “on a cluster” is a hybrid's on the slab, corrected to the named method on a cluster that is cut from it, and so isn't independent of that hybrid's."], "members": [{"member": "COF₂", "r²SCAN+rVV10": 1.14, "CCSD(T) on a cluster": 1.42, "HSE06-D3(BJ)": 1.27, "rev-vdW-DF2": 1.07, "RPBE": 1.44, "ωB97M-V": 1.28}, {"member": "FNO", "note": "Its own record lists a doubt.", "r²SCAN+rVV10": 0.64, "CCSD(T) on a cluster": 0.84, "HSE06-D3(BJ)": 0.78, "rev-vdW-DF2": 0.64, "RPBE": 0.83, "ωB97M-V": 0.75}, {"member": "HBr", "r²SCAN+rVV10": 1.01, "CCSD(T) on a cluster": 1.07, "HSE06-D3(BJ)": 1.0, "rev-vdW-DF2": 1.03, "RPBE": 1.16, "ωB97M-V": 0.95}, {"member": "HCl", "r²SCAN+rVV10": 0.99, "CCSD(T) on a cluster": 1.0, "HSE06-D3(BJ)": 0.99, "rev-vdW-DF2": 1.07, "RPBE": 1.28, "ωB97M-V": 0.9}, {"member": "HF", "r²SCAN+rVV10": 1.22, "CCSD(T) on a cluster": 1.37, "HSE06-D3(BJ)": 1.3, "rev-vdW-DF2": 1.18, "RPBE": 1.3, "ωB97M-V": 1.26}, {"member": "HI", "r²SCAN+rVV10": 1.0, "CCSD(T) on a cluster": 1.16, "HSE06-D3(BJ)": 0.96, "rev-vdW-DF2": 1.01, "RPBE": 1.17, "ωB97M-V": 1.01}, {"member": "SF₄", "r²SCAN+rVV10": 0.89, "CCSD(T) on a cluster": 1.14, "HSE06-D3(BJ)": 1.04, "rev-vdW-DF2": 0.78, "RPBE": 1.14, "ωB97M-V": 1.02}], "agreement": {"margin": 0.03, "all methods but CCSD(T) on a cluster and RPBE": {"on_each_member's_sign": {"agree": 7, "disagree": 0}, "on_each_pair's_order": {"agree": 13, "disagree": 6, "too_close_to_tell": 2}}, "all methods": {"on_each_member's_sign": {"agree": 7, "disagree": 0}, "on_each_pair's_order": {"agree": 12, "disagree": 7, "too_close_to_tell": 2}}, "HSE06-D3(BJ) against r²SCAN+rVV10": {"on_each_member's_sign": {"agree": 7, "disagree": 0}, "on_each_pair's_order": {"agree": 14, "disagree": 3, "too_close_to_tell": 4}, "mean_difference": 0.0643, "mean_absolute_difference_as_percent_of_the_mean_size": 8.0, "mean_absolute_difference_in_changes_between_members_as_percent_of_their_mean_size": 44.2}, "rev-vdW-DF2 against r²SCAN+rVV10": {"on_each_member's_sign": {"agree": 7, "disagree": 0}, "on_each_pair's_order": {"agree": 17, "disagree": 0, "too_close_to_tell": 4}, "mean_difference": -0.0157, "mean_absolute_difference_as_percent_of_the_mean_size": 4.8, "mean_absolute_difference_in_changes_between_members_as_percent_of_their_mean_size": 35.4}, "ωB97M-V against r²SCAN+rVV10": {"on_each_member's_sign": {"agree": 7, "disagree": 0}, "on_each_pair's_order": {"agree": 14, "disagree": 2, "too_close_to_tell": 5}, "mean_difference": 0.04, "mean_absolute_difference_as_percent_of_the_mean_size": 8.4, "mean_absolute_difference_in_changes_between_members_as_percent_of_their_mean_size": 51.8}, "CCSD(T) on a cluster against r²SCAN+rVV10": {"on_each_member's_sign": {"agree": 7, "disagree": 0}, "on_each_pair's_order": {"agree": 14, "disagree": 3, "too_close_to_tell": 4}, "mean_difference": 0.159, "mean_absolute_difference_as_percent_of_the_mean_size": 16.1, "mean_absolute_difference_in_changes_between_members_as_percent_of_their_mean_size": 54.9}, "RPBE against r²SCAN+rVV10": {"on_each_member's_sign": {"agree": 7, "disagree": 0}, "on_each_pair's_order": {"agree": 14, "disagree": 1, "too_close_to_tell": 6}, "mean_difference": 0.204, "mean_absolute_difference_as_percent_of_the_mean_size": 20.8, "mean_absolute_difference_in_changes_between_members_as_percent_of_their_mean_size": 45.1}}}, {"quantity": "the saddle's energy from the gas, in eV", "methods_and_checks": ["Plane-wave PAW DFT on slabs in the DFT code, with no zero-point terms. A learned potential proposed the structures, r²SCAN+rVV10 converged them, and any other method is a single point on those. Where 17 saddles from the same search were set against experiments, mostly for small molecules on silicon and metals, r²SCAN+rVV10's energy from the gas was off by 0.38 eV on average (70% of their mean size), and too low in 16. Against seven measured activation energies of eliminations from silanes, halodisilanes and germanes in the gas, r²SCAN+rVV10 with zero-point terms was off by 0.18 eV on average (8%), and missed our mark on the changes between like reactions (0.28 eV off, or about 100% of their mean size). On those molecules ωB97M-V (7%) and CCSD(T) (5%) met our marks. The highest step of one atom's removal didn't predict the measured activation energies of eight whole etches of Si and SiO₂, and missed our mark. Three of those, all by halogens or their atoms, had a stage for which no path to a stable product was found, and the other five were off by 0.8 eV on average (about 80%). RPBE has no dispersion term, so can put a state that dispersion binds, as it does a large adsorbed molecule, far too high. The methods' agreement is therefore also counted without it. A value “on a cluster” is a hybrid's on the slab, corrected to the named method on a cluster that is cut from it, and so isn't independent of that hybrid's."], "members": [{"member": "COF₂", "r²SCAN+rVV10": 0.68, "CCSD(T) on a cluster": 1.0, "HSE06-D3(BJ)": 0.88, "rev-vdW-DF2": 0.71, "RPBE": 1.42, "ωB97M-V": 0.86}, {"member": "FNO", "note": "Its own record lists a doubt.", "r²SCAN+rVV10": 0.14, "CCSD(T) on a cluster": 0.39, "HSE06-D3(BJ)": 0.4, "rev-vdW-DF2": 0.22, "RPBE": 0.71, "ωB97M-V": 0.32}, {"member": "HBr", "r²SCAN+rVV10": 0.61, "CCSD(T) on a cluster": 0.81, "HSE06-D3(BJ)": 0.57, "rev-vdW-DF2": 0.67, "RPBE": 1.08, "ωB97M-V": 0.68}, {"member": "HCl", "r²SCAN+rVV10": 0.55, "CCSD(T) on a cluster": 0.69, "HSE06-D3(BJ)": 0.54, "rev-vdW-DF2": 0.67, "RPBE": 1.14, "ωB97M-V": 0.57}, {"member": "HF", "r²SCAN+rVV10": 0.52, "CCSD(T) on a cluster": 0.79, "HSE06-D3(BJ)": 0.64, "rev-vdW-DF2": 0.55, "RPBE": 0.9, "ωB97M-V": 0.66}, {"member": "HI", "r²SCAN+rVV10": 0.64, "CCSD(T) on a cluster": 0.88, "HSE06-D3(BJ)": 0.54, "rev-vdW-DF2": 0.69, "RPBE": 1.15, "ωB97M-V": 0.73}, {"member": "SF₄", "r²SCAN+rVV10": 0.39, "CCSD(T) on a cluster": 0.69, "HSE06-D3(BJ)": 0.6, "rev-vdW-DF2": 0.4, "RPBE": 1.14, "ωB97M-V": 0.56}], "agreement": {"margin": 0.03, "all methods but CCSD(T) on a cluster and RPBE": {"on_each_member's_sign": {"agree": 7, "disagree": 0}, "on_each_pair's_order": {"agree": 11, "disagree": 5, "too_close_to_tell": 5}}, "all methods": {"on_each_member's_sign": {"agree": 7, "disagree": 0}, "on_each_pair's_order": {"agree": 10, "disagree": 8, "too_close_to_tell": 3}}, "HSE06-D3(BJ) against r²SCAN+rVV10": {"on_each_member's_sign": {"agree": 7, "disagree": 0}, "on_each_pair's_order": {"agree": 12, "disagree": 4, "too_close_to_tell": 5}, "mean_difference": 0.0914, "mean_absolute_difference_as_percent_of_the_mean_size": 26.6, "mean_absolute_difference_in_changes_between_members_as_percent_of_their_mean_size": 81.0}, "rev-vdW-DF2 against r²SCAN+rVV10": {"on_each_member's_sign": {"agree": 7, "disagree": 0}, "on_each_pair's_order": {"agree": 16, "disagree": 0, "too_close_to_tell": 5}, "mean_difference": 0.0543, "mean_absolute_difference_as_percent_of_the_mean_size": 10.8, "mean_absolute_difference_in_changes_between_members_as_percent_of_their_mean_size": 20.8}, "ωB97M-V against r²SCAN+rVV10": {"on_each_member's_sign": {"agree": 7, "disagree": 0}, "on_each_pair's_order": {"agree": 17, "disagree": 0, "too_close_to_tell": 4}, "mean_difference": 0.121, "mean_absolute_difference_as_percent_of_the_mean_size": 24.1, "mean_absolute_difference_in_changes_between_members_as_percent_of_their_mean_size": 35.3}, "CCSD(T) on a cluster against r²SCAN+rVV10": {"on_each_member's_sign": {"agree": 7, "disagree": 0}, "on_each_pair's_order": {"agree": 17, "disagree": 0, "too_close_to_tell": 4}, "mean_difference": 0.246, "mean_absolute_difference_as_percent_of_the_mean_size": 48.7, "mean_absolute_difference_in_changes_between_members_as_percent_of_their_mean_size": 34.8}, "RPBE against r²SCAN+rVV10": {"on_each_member's_sign": {"agree": 7, "disagree": 0}, "on_each_pair's_order": {"agree": 13, "disagree": 3, "too_close_to_tell": 5}, "mean_difference": 0.573, "mean_absolute_difference_as_percent_of_the_mean_size": 113.6, "mean_absolute_difference_in_changes_between_members_as_percent_of_their_mean_size": 78.3}}}, {"quantity": "the adsorption energy, in eV", "methods_and_checks": ["Plane-wave PAW DFT on slabs in the DFT code, with no zero-point terms. A learned potential proposed the structures, r²SCAN+rVV10 converged them, and any other method is a single point on those. Where 17 saddles from the same search were set against experiments, mostly for small molecules on silicon and metals, r²SCAN+rVV10's energy from the gas was off by 0.38 eV on average (70% of their mean size), and too low in 16. Against seven measured activation energies of eliminations from silanes, halodisilanes and germanes in the gas, r²SCAN+rVV10 with zero-point terms was off by 0.18 eV on average (8%), and missed our mark on the changes between like reactions (0.28 eV off, or about 100% of their mean size). On those molecules ωB97M-V (7%) and CCSD(T) (5%) met our marks. The highest step of one atom's removal didn't predict the measured activation energies of eight whole etches of Si and SiO₂, and missed our mark. Three of those, all by halogens or their atoms, had a stage for which no path to a stable product was found, and the other five were off by 0.8 eV on average (about 80%). RPBE has no dispersion term, so can put a state that dispersion binds, as it does a large adsorbed molecule, far too high. The methods' agreement is therefore also counted without it. A value “on a cluster” is a hybrid's on the slab, corrected to the named method on a cluster that is cut from it, and so isn't independent of that hybrid's."], "members": [{"member": "COF₂", "r²SCAN+rVV10": -0.46, "CCSD(T) on a cluster": -0.42, "HSE06-D3(BJ)": -0.4, "rev-vdW-DF2": -0.35, "RPBE": -0.01, "ωB97M-V": -0.42}, {"member": "FNO", "note": "Its own record lists a doubt.", "r²SCAN+rVV10": -0.51, "CCSD(T) on a cluster": -0.45, "HSE06-D3(BJ)": -0.39, "rev-vdW-DF2": -0.43, "RPBE": -0.11, "ωB97M-V": -0.43}, {"member": "HBr", "r²SCAN+rVV10": -0.4, "CCSD(T) on a cluster": -0.26, "HSE06-D3(BJ)": -0.42, "rev-vdW-DF2": -0.36, "RPBE": -0.08, "ωB97M-V": -0.27}, {"member": "HCl", "r²SCAN+rVV10": -0.44, "CCSD(T) on a cluster": -0.31, "HSE06-D3(BJ)": -0.45, "rev-vdW-DF2": -0.4, "RPBE": -0.14, "ωB97M-V": -0.33}, {"member": "HF", "r²SCAN+rVV10": -0.7, "CCSD(T) on a cluster": -0.58, "HSE06-D3(BJ)": -0.65, "rev-vdW-DF2": -0.63, "RPBE": -0.4, "ωB97M-V": -0.6}, {"member": "HI", "r²SCAN+rVV10": -0.35, "CCSD(T) on a cluster": -0.28, "HSE06-D3(BJ)": -0.42, "rev-vdW-DF2": -0.32, "RPBE": -0.03, "ωB97M-V": -0.28}, {"member": "SF₄", "r²SCAN+rVV10": -0.5, "CCSD(T) on a cluster": -0.45, "HSE06-D3(BJ)": -0.44, "rev-vdW-DF2": -0.38, "RPBE": 0.05, "ωB97M-V": -0.47}], "agreement": {"margin": 0.03, "all methods but CCSD(T) on a cluster and RPBE": {"on_each_member's_sign": {"agree": 7, "disagree": 0}, "on_each_pair's_order": {"agree": 6, "disagree": 3, "too_close_to_tell": 12}}, "all methods": {"on_each_member's_sign": {"agree": 4, "disagree": 1, "too_close_to_tell": 2}, "on_each_pair's_order": {"agree": 6, "disagree": 8, "too_close_to_tell": 7}}, "HSE06-D3(BJ) against r²SCAN+rVV10": {"on_each_member's_sign": {"agree": 7, "disagree": 0}, "on_each_pair's_order": {"agree": 7, "disagree": 1, "too_close_to_tell": 13}, "mean_difference": 0.0271, "mean_absolute_difference_as_percent_of_the_mean_size": 11.6, "mean_absolute_difference_in_changes_between_members_as_percent_of_their_mean_size": 60.2}, "rev-vdW-DF2 against r²SCAN+rVV10": {"on_each_member's_sign": {"agree": 7, "disagree": 0}, "on_each_pair's_order": {"agree": 13, "disagree": 0, "too_close_to_tell": 8}, "mean_difference": 0.07, "mean_absolute_difference_as_percent_of_the_mean_size": 14.6, "mean_absolute_difference_in_changes_between_members_as_percent_of_their_mean_size": 33.8}, "ωB97M-V against r²SCAN+rVV10": {"on_each_member's_sign": {"agree": 7, "disagree": 0}, "on_each_pair's_order": {"agree": 17, "disagree": 0, "too_close_to_tell": 4}, "mean_difference": 0.08, "mean_absolute_difference_as_percent_of_the_mean_size": 16.7, "mean_absolute_difference_in_changes_between_members_as_percent_of_their_mean_size": 35.3}, "CCSD(T) on a cluster against r²SCAN+rVV10": {"on_each_member's_sign": {"agree": 7, "disagree": 0}, "on_each_pair's_order": {"agree": 15, "disagree": 0, "too_close_to_tell": 6}, "mean_difference": 0.0871, "mean_absolute_difference_as_percent_of_the_mean_size": 18.2, "mean_absolute_difference_in_changes_between_members_as_percent_of_their_mean_size": 39.1}, "RPBE against r²SCAN+rVV10": {"on_each_member's_sign": {"agree": 4, "disagree": 1, "too_close_to_tell": 2}, "on_each_pair's_order": {"agree": 11, "disagree": 5, "too_close_to_tell": 5}, "mean_difference": 0.377, "mean_absolute_difference_as_percent_of_the_mean_size": 78.6, "mean_absolute_difference_in_changes_between_members_as_percent_of_their_mean_size": 85.0}}}, {"quantity": "the reaction energy, in eV", "methods_and_checks": ["Plane-wave PAW DFT on slabs in the DFT code, with no zero-point terms. A learned potential proposed the structures, r²SCAN+rVV10 converged them, and any other method is a single point on those. Where 17 saddles from the same search were set against experiments, mostly for small molecules on silicon and metals, r²SCAN+rVV10's energy from the gas was off by 0.38 eV on average (70% of their mean size), and too low in 16. Against seven measured activation energies of eliminations from silanes, halodisilanes and germanes in the gas, r²SCAN+rVV10 with zero-point terms was off by 0.18 eV on average (8%), and missed our mark on the changes between like reactions (0.28 eV off, or about 100% of their mean size). On those molecules ωB97M-V (7%) and CCSD(T) (5%) met our marks. The highest step of one atom's removal didn't predict the measured activation energies of eight whole etches of Si and SiO₂, and missed our mark. Three of those, all by halogens or their atoms, had a stage for which no path to a stable product was found, and the other five were off by 0.8 eV on average (about 80%). RPBE has no dispersion term, so can put a state that dispersion binds, as it does a large adsorbed molecule, far too high. The methods' agreement is therefore also counted without it. A value “on a cluster” is a hybrid's on the slab, corrected to the named method on a cluster that is cut from it, and so isn't independent of that hybrid's."], "members": [{"member": "COF₂", "r²SCAN+rVV10": -0.72, "CCSD(T) on a cluster": -0.73, "HSE06-D3(BJ)": -0.72, "rev-vdW-DF2": -0.69, "RPBE": -0.78, "ωB97M-V": -0.69}, {"member": "FNO", "note": "Its own record lists a doubt. It's to the lowest product found. The path's own is -0.43 eV in r²SCAN+rVV10.", "r²SCAN+rVV10": -0.52, "CCSD(T) on a cluster": -0.58, "HSE06-D3(BJ)": -0.6, "rev-vdW-DF2": -0.47, "RPBE": -0.56, "ωB97M-V": -0.55}, {"member": "HBr", "note": "It's to the lowest product found. The path's own is +0.37 eV in r²SCAN+rVV10.", "r²SCAN+rVV10": 0.26, "CCSD(T) on a cluster": 0.28, "HSE06-D3(BJ)": 0.12, "rev-vdW-DF2": 0.24, "RPBE": 0.21, "ωB97M-V": 0.25}, {"member": "HCl", "note": "It's to the lowest product found. The path's own is +0.30 eV in r²SCAN+rVV10.", "r²SCAN+rVV10": 0.2, "CCSD(T) on a cluster": 0.23, "HSE06-D3(BJ)": 0.1, "rev-vdW-DF2": 0.19, "RPBE": 0.13, "ωB97M-V": 0.19}, {"member": "HF", "note": "It's to the lowest product found. The path's own is -0.24 eV in r²SCAN+rVV10.", "r²SCAN+rVV10": -0.34, "CCSD(T) on a cluster": -0.33, "HSE06-D3(BJ)": -0.32, "rev-vdW-DF2": -0.3, "RPBE": -0.43, "ωB97M-V": -0.31}, {"member": "HI", "note": "It's to the lowest product found. The path's own is +0.47 eV in r²SCAN+rVV10.", "r²SCAN+rVV10": 0.4, "CCSD(T) on a cluster": 0.43, "HSE06-D3(BJ)": 0.2, "rev-vdW-DF2": 0.37, "RPBE": 0.37, "ωB97M-V": 0.39}, {"member": "SF₄", "note": "It's to the lowest product found. The path's own is -0.51 eV in r²SCAN+rVV10.", "r²SCAN+rVV10": -0.61, "CCSD(T) on a cluster": -0.65, "HSE06-D3(BJ)": -0.62, "rev-vdW-DF2": -0.59, "RPBE": -0.68, "ωB97M-V": -0.59}], "agreement": {"margin": 0.03, "all methods but CCSD(T) on a cluster and RPBE": {"on_each_member's_sign": {"agree": 7, "disagree": 0}, "on_each_pair's_order": {"agree": 19, "disagree": 0, "too_close_to_tell": 2}}, "all methods": {"on_each_member's_sign": {"agree": 7, "disagree": 0}, "on_each_pair's_order": {"agree": 19, "disagree": 0, "too_close_to_tell": 2}}, "HSE06-D3(BJ) against r²SCAN+rVV10": {"on_each_member's_sign": {"agree": 7, "disagree": 0}, "on_each_pair's_order": {"agree": 19, "disagree": 0, "too_close_to_tell": 2}, "mean_difference": -0.0729, "mean_absolute_difference_as_percent_of_the_mean_size": 18.0, "mean_absolute_difference_in_changes_between_members_as_percent_of_their_mean_size": 17.7}, "rev-vdW-DF2 against r²SCAN+rVV10": {"on_each_member's_sign": {"agree": 7, "disagree": 0}, "on_each_pair's_order": {"agree": 21, "disagree": 0}, "mean_difference": 0.0114, "mean_absolute_difference_as_percent_of_the_mean_size": 6.6, "mean_absolute_difference_in_changes_between_members_as_percent_of_their_mean_size": 6.9}, "ωB97M-V against r²SCAN+rVV10": {"on_each_member's_sign": {"agree": 7, "disagree": 0}, "on_each_pair's_order": {"agree": 21, "disagree": 0}, "mean_difference": 0.00286, "mean_absolute_difference_as_percent_of_the_mean_size": 4.6, "mean_absolute_difference_in_changes_between_members_as_percent_of_their_mean_size": 5.0}, "CCSD(T) on a cluster against r²SCAN+rVV10": {"on_each_member's_sign": {"agree": 7, "disagree": 0}, "on_each_pair's_order": {"agree": 21, "disagree": 0}, "mean_difference": -0.00286, "mean_absolute_difference_as_percent_of_the_mean_size": 6.6, "mean_absolute_difference_in_changes_between_members_as_percent_of_their_mean_size": 7.6}, "RPBE against r²SCAN+rVV10": {"on_each_member's_sign": {"agree": 7, "disagree": 0}, "on_each_pair's_order": {"agree": 21, "disagree": 0}, "mean_difference": -0.0586, "mean_absolute_difference_as_percent_of_the_mean_size": 13.4, "mean_absolute_difference_in_changes_between_members_as_percent_of_their_mean_size": 4.5}}}]}